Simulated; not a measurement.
{"formula": "NaBa2Ni3O6", "space_group": "C2/m", "property": "band gap and magnetic moments under pressure", "method": {"name": "r²SCAN+U (U = 2.4 eV on Ni), from cells of slightly less and more volume with the shape and atoms relaxed, at 0 K", "program": "dft", "known_error": "In our tests of r²SCAN on nine mostly stiff crystals without moments, the gap's dE/d ln V was on average 1.0 eV from the measured one and its dE/dP 7 meV per GPa, though a soft crystal's error per GPa can be many times that, and those tests say nothing of a magnet's slopes."}, "notes": ["The remaining notes are on the crystal's structure and ground state.", "In our tests on oxides, the gap in r²SCAN with a U missed measured ones by 0.5 eV on average, and was about as often too wide as too narrow.", "r²SCAN+U can choose the wrong magnetic order, or give one to a crystal that really has none.", "With a U, an order of the d orbitals can distort a crystal far more than it really does."], "caution": "Some of these results are doubtful; see the notes after them.", "structure": {"cell": {"a": 8.275, "b": 11.229, "c": 8.228, "beta": 119.15}, "sites": [["Na", "4i", 0.1781, 0, 0.3458], ["Ba", "4g", 0, 0.2717, 0], ["Ba", "4h", 0, 0.2515, 0.5], ["Ni", "4i", 0.1926, 0, 0.9942], ["Ni", "4i", 0.2002, 0, 0.7126], ["Ni", "4i", 0.4959, 0, 0.2865], ["O", "8j", 0.0993, 0.1112, 0.8054], ["O", "8j", 0.1864, 0.388, 0.3666], ["O", "8j", 0.1969, 0.3899, 0.8179]], "relaxed_in": "r²SCAN+U (U = 2.4 eV on Ni)", "starting_structure": "a measured one from the Crystallography Open Database"}, "values": {"gap_slope_with_pressure_meV_per_GPa": -10.4, "gap_slope_with_log_volume_eV": 0.9, "least_direct_gap_slope_with_log_volume_eV": 0.89, "log_moment_slope_with_log_volume": 0.4, "hydrostatic_bulk_modulus_GPa": 86.6}, "ground_state": {"method": "r²SCAN+U", "program": "dft", "energy_above_hull_meV_per_atom": 5, "band_gap_eV": 0.75, "magnetic_order": "ferromagnetic", "kind_of_order_is_decided_in_this_method": false}, "notes_on_the_results": {"notes": ["With 2% less and more volume (steps of 0.02 in ln V), and the shape and atoms relaxed, in the same magnetic order, the pressure changes by +1.81 and −1.65 GPa, which is a bulk modulus of 86.6 GPa. Each 1% of volume changes a by 0.38%, b by 0.30% and c by 0.32%, and the angles too.", "The r²SCAN+U gap changes by −18 meV when squeezed and by +18 meV when stretched, so dE/d ln V is 0.90 eV and dE/dP is −10.4 meV per GPa.", "The least direct gap changes by −18 meV when squeezed and by +17 meV when stretched, so its dE/d ln V is 0.89 eV and its dE/dP is −10.3 meV per GPa.", "The integral of the spin density's size, which is 0.11 μB per atom, changes by −0.80% when squeezed and by +0.82% when stretched, so d ln m/d ln V is 0.40. The net moment doesn't change.", "A slope of under 1 eV in the volume is within the method's error, so even its sign is unsure.", "The remaining notes are on the crystal's structure and ground state.", "The crystal's relaxation began in space group Fmmm with 24 atoms in the primitive cell, and didn't keep that symmetry.", "The magnetic order is undecided, since the lowest states are too close to rank with confidence.", "The gap depends on the order: in r²SCAN+U and on the same k-points, another state, with opposed spins and no net moment, has a gap that is 0.08 eV wider."]}, "run_times": {"this_property": ["r²SCAN+U relaxation in a fixed cell, 7 runs (24 atoms, 128 k-points, spin-polarised): from 36 s (1 step) to 1.8 min (6 steps) on 16 vCPUs (AMD EPYC), summing to 9.0 min.", "r²SCAN+U single point with band energies, 3 runs (24 atoms, 128 k-points, bands at 61 k-points, spin-polarised): 42 to 47 s each on 16 vCPUs (AMD EPYC), summing to 2.2 min.", "Together these used 3.0 vCPU-hours."]}}